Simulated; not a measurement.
{"formula": "TiC", "space_group": "Fm-3m", "property": "the elastic constants, and the bulk, shear and Young's moduli", "method": {"name": "small strains, starting from the crystal as relaxed in OFR2", "program": "VASP 6.6.1", "run_in": "OFR2", "as_run": ["VASP strained the relaxed crystal, in OFR2."], "in_general": "The cell is strained slightly along each independent direction, its atoms are relaxed, and the elastic constants are read from the stresses, in the ground state's own method and magnetic order. The moduli are Hill's means for a dense polycrystal at 0 K. They say how a perfect crystal gives at first, and nothing of when it yields or breaks. Our DFT code, VASP or ABINIT gives the forces and stresses, and our own scripts fit the constants to them. Outside our DFT code they also relax the atoms, and they correct VASP's stress for its cutoff."}, "notes": ["VASP strained the relaxed crystal, in OFR2."], "structure": {"cell": {"a": 4.318}, "sites": [["Ti", "4a", 0, 0, 0], ["C", "4b", 0.5, 0.5, 0.5]], "relaxed_in": "OFR2", "starting_structure": "a measured one from the Crystallography Open Database"}, "values": {"bulk_modulus_in_GPa": 264, "shear_modulus_in_GPa": 189, "Young's_modulus_in_GPa": 458}, "notes_on_the_results": {"notes": ["Elastic constants in GPa (atoms relaxed under strains of about 2%): C₁₁ = 536, C₁₂ = 128, C₄₄ = 179.", "A polycrystal, by Hill's mean: bulk modulus 264 GPa, shear modulus 189 GPa, Young's modulus 458 GPa, Poisson's ratio 0.21."]}, "run_times": {"this_calculation": ["The learned potential PET-OMat, finite-difference Hessian to precondition DFT's relaxation, 2 runs (2 atoms): 2 s each on 4 vCPUs (AMD EPYC).", "VASP, OFR2 relaxation in a fixed cell for the elastic constants, 2 runs (2 atoms, 27×27×27 k-mesh, 1 step): 3.4 min each on 16 vCPUs (AMD EPYC).", "Together these used 1.8 vCPU-hours."]}}